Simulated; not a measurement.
{"film": "amorphous In–Ga–Zn oxide (In:Ga:Zn = 1:1:2)", "defect": "one added H", "series": "Added H atoms in amorphous In–Ga–Zn oxide (In:Ga:Zn = 1:1:2), from site to site", "method": "Plane-wave PAW DFT in our DFT code, at the one k-point (¼, ¼, ¼) and at the film's own fixed lattice. r²SCAN found the structures, with the middle of a smooth cutoff at 330 eV in the searches and then at 540 eV. HSE06, DD-PBE0 and HISS are single points at those structures, at 510 eV. DD-PBE0 has 1/ε∞ = 0.28 of exact exchange, by the film's calculated ε∞, and HISS is a double range-separated hybrid. An even number of electrons was relaxed without spin, and then tested for a lower magnetic state in r²SCAN, but in the hybrids only at saddles with a narrow gap. \"HSE06, relaxed\" is no single point, but has each structure converged again in HSE06. At each charge DFT relaxed starting structures about the site, and for a full shell that stayed there a learned potential proposed more. The lowest form at the site was taken, which needn't be the lowest in the cell. Where hops were searched, it then settled, step by step, into any lower minimum that it reaches with its electrons kept, either over less than 0.2 eV or, if that minimum is no hop away, by a way no higher than its lowest hop. Values are for the settled form unless they say otherwise. H was searched throughout one sphere, of radius 3.5 Å about an O, so its forms lie at different places. At +1 it's a hydroxyl. At −1 it was searched as H⁻ on metal, and separately as a hydroxyl beside two electrons that metals trap within 4.2 Å of the H, and a level takes the lower of those in each method unless it says otherwise. That second search mostly began by drawing two metals together as the O between them made way. It had no learned potential, hops or settling, so how fast its form arises is unknown, and charge 0 wasn't started from it. A hop moves an O or H by over 1.5 Å to another site, or changes what an H is bonded to. It keeps any trapped electrons at every minimum and saddle on its way, and in r²SCAN has a barrier back of at least 0.15 eV. Its barrier is r²SCAN's highest saddle over the start, with no zero-point energy or correction for images. Where it has several, those within 0.1 eV of that one were tested too, and some lower ones, as where its prefactor is large. Its rate adds the waiting time over any of them that lengthens the wait by a quarter or more in some method. An untested one may still be the slowest. A rate is along that one way, and counts no time in any minimum but the start. A hop's end may fall further. A single hop may be undone, so these aren't the activation energies of diffusion. Climbing-image nudged elastic bands (NEBs) ran towards the likeliest neighbouring minima. A saddle was sought at each hump, and any that converged was relaxed down both sides, until saddles, or NEBs with no hump, joined the two ends, or a few rounds had run. The lowest hops found are given, with each sort of end in turn. Rates are from harmonic transition-state theory with quantum modes and no thermal expansion, times Skodje and Truhlar's tunnelling factor for a parabolic barrier. A prefactor is one saddle's rate divided by exp(−barrier/kT), so it includes the zero-point energy, which the barrier leaves out. Every method's rate has r²SCAN's prefactor, in which any other mode within 15 cm⁻¹ of zero counts as 15. The modes are the whole cell's, at the lower cutoff. Structures and charges are r²SCAN's. In, Ga and Zn count as bonded to O within 2.65, 2.35 and 2.5 Å, and to H within 2.45, 2.2 and 2.25. A bond to O is broken or made if it passes that by 0.15 Å on both sides. Coordinates are in Å from the O, the vacant site, the H or the middle of two H.", "film's_making": "The film is modelled by 8 cubic, periodic and stoichiometric cells of 162 atoms, with no surface and no hydrogen of their own. A learned potential cooled each from a melt, at 30 K/ps from 1,900 to 700 K, at no pressure. Most compositions were cooled more slowly, but those like this one then tend to crystallise. r²SCAN relaxed the cells to zero pressure, though a cube keeps a shear stress of about 1 GPa, and aged them: it put a vacancy (neutral, and +2) or a proton at each O, or a hydride beside each metal atom, relaxed, undid that and relaxed again, and kept any form that was over 0.04 eV lower with no O–O or metal–metal bond. A wider search can still find lower ones. A sputtered or ALD film isn't made so, and its structure may differ.", "known_errors": "At 34 sites r²SCAN's search was repeated with twice the effort and another seed. Of their 50 lowest barriers, 37 stayed within 0.05 eV. The rest moved by a median of 24%, and three several-fold, mostly as the defect began in another form. At the full cutoff and with opposite finite differences, 12 hops' r²SCAN prefactors moved by 0.08 of a decade (root mean square; 20%), but the harmonic approximation itself wasn't tested. Converged again in cells eight times as large, in r²SCAN at the lower cutoff, 61 barriers moved by 0.10 eV (root mean square; 12% of their mean), and most where the defect rearranges the film widely. Nine more had saddles whose filled level lay over r²SCAN's conduction edge or within 0.3 eV of it, and at least four of those ionised. Even with their electrons kept at the defect, the nine fell by 25% on average (17% in HSE06 at those structures), and two by over 75%. At the same structures, 31 r²SCAN barriers differed in VASP by 0.05 eV (root mean square; 6%). Against the RPA at the same structures, 36 barriers of defects with H were on average 12% lower in r²SCAN, and 7 to 8% in HSE06 and DD-PBE0, while HISS's scattered by 12%. For 24 of bare vacancies, the root mean square difference was 5% in HSE06 and DD-PBE0, 10% in r²SCAN and 14% in HISS. ", "lab_check": "We found no measurement of single hops in a film, or of H⁻'s, so only H⁺'s long-range diffusion was tested. For H⁺ in crystalline In₂O₃, HSE06's diffusivity at 450 °C was 6 times the measured one, within our bar of 30 times, but its activation energy was 44% (0.21 eV) too high, which misses our bar of 25%. In amorphous InGaZnO₄, HSE06's diffusivity (a geometric mean of eight cells) was off from four measured ones by a factor of 12 (from the logarithms' root mean square), within the bar of 30, being about 12 times too low at 100 °C and 19 times too high at 400. Its activation energy was 54% (0.44 eV) over the slope through those four, which misses the bar of 25%, and the other methods' were 46 to 68% over. The search was widened after the first comparison, in which HSE06 had a factor of 14 and 61%. The four are from one study, by way of a later paper's figure, of films rich in H whose ratio we took to be 1:1:1, and don't lie on one line: deuterium's slope up to 200 °C is 0.89 eV, and H's from 300 °C is 1.29. In crystalline ZnO, where we set no bar as measured slopes disagree, HSE06's diffusivity at 300 °C was about 85 times two measured ones, which traps may lower. Models of films' anneals and transistors' drift that were built on like calculations have missed their tests against measurements.", "cell": {"atoms": "In18 Ga18 Zn36 O90", "side_Å": 12.83, "film's_density_g/cm³": 5.67}, "site": "cell 5, site 79, an O that was chosen at random, apart from its cell's others", "charges": [{"charge": "+1", "start": {"hydrogen_is": "a hydroxyl", "hydrogen": [{"nearest_O_Å": 0.983, "next_O_Å": 2.06, "between_those_O_Å": 3.03, "nearest_O's_metals": "Zn at 2.03 Å (4 O), Zn at 2.11 Å (5 O), In at 2.18 Å (6 O)", "Bader_charge_e": 0.6}]}, "search": "14 relaxations at neighbouring places, 29 NEBs and 39 saddles", "hops": [{"hop": "the proton moves to another O", "saddles_on_the_way": 3, "at_the_highest": "a rearrangement on the way", "H_moves_Å": [1.75], "film's_change": {"furthest_move": "Zn by 1.80 Å", "move_over_0.5_Å": "3 Zn and 1 O", "bonds_broken": "1 In–O and 6 Zn–O", "bonds_made": "6 Zn–O"}, "saddle": {"its_unstable_mode_moves_most": "Zn", "hydrogen": [{"nearest_O_Å": 0.98, "next_O_Å": 1.75, "between_those_O_Å": 2.59, "nearest_O's_metals": "Ga at 1.90 Å (4 O), In at 2.10 Å (5 O)", "Bader_charge_e": 0.62}], "moving_O's_metals": "Ga at 1.83 Å (4 O), Zn at 1.91 Å (4 O), In at 2.27 Å (5 O)", "atoms_within_3.5_Å_of_the_moving_O_xyz": "O 0.00 0.00 0.00; Ga -1.14 0.21 1.41; Zn -0.55 -0.05 -1.83; In 0.86 -1.90 0.90; O 2.53 -0.73 0.96; O -0.57 -1.29 2.43; Zn 2.74 -0.31 -0.91; Zn 1.39 2.50 -0.55; O -2.38 -0.77 -1.82; O -2.84 -0.50 1.12; O -1.37 1.87 2.13; O 2.23 1.41 -1.83; O 1.52 2.54 1.35; O 0.09 -3.27 -0.44; O -0.47 1.60 -2.88; O -0.01 -1.47 -3.09; O -0.43 3.44 -0.24", "imaginary_wavenumber_cm⁻¹": 70}, "end": {"hydrogen_is": "a hydroxyl", "hydrogen": [{"nearest_O_Å": 0.982, "next_O_Å": 1.72, "between_those_O_Å": 2.59, "nearest_O's_metals": "Ga at 1.89 Å (4 O), In at 2.10 Å (5 O)", "Bader_charge_e": 0.62}]}, "end_over_the_start_eV": {"r²SCAN": 0.23, "HSE06": 0.22, "DD-PBE0": 0.21, "HISS": 0.18, "HSE06, relaxed": 0.21}, "barrier_eV": {"r²SCAN": 0.63, "HSE06": 0.68, "DD-PBE0": 0.69, "HISS": 0.72, "HSE06, relaxed": 0.68}, "barrier's_range_across_methods": {"eV": 0.09, "percent_of_their_mean": 13}, "zero-point_change_eV": -0.04, "other_saddles_that_slow_it": [{"over_r²SCAN's_highest_eV": {"r²SCAN": -0.08, "HSE06": -0.09, "DD-PBE0": -0.1, "HISS": -0.17}, "imaginary_wavenumber_cm⁻¹": 74, "zero-point_change_eV": -0.01, "prefactor_THz": {"100 °C": 13.0, "250 °C": 14.0, "400 °C": 14.0}}], "rates": {"100 °C": {"prefactor_THz": 39.0, "log10_of_the_rate_per_second": {"r²SCAN": 4.9, "HSE06": 4.3, "DD-PBE0": 4.3, "HISS": 3.8, "HSE06, relaxed": 4.4}, "range_in_decades": 1.1, "H's_rate_over_D's": 1.1}, "250 °C": {"prefactor_THz": 35.0, "log10_of_the_rate_per_second": {"r²SCAN": 7.3, "HSE06": 6.9, "DD-PBE0": 6.8, "HISS": 6.6, "HSE06, relaxed": 6.9}, "range_in_decades": 0.7, "H's_rate_over_D's": 1.0}, "400 °C": {"prefactor_THz": 34.0, "log10_of_the_rate_per_second": {"r²SCAN": 8.6, "HSE06": 8.3, "DD-PBE0": 8.2, "HISS": 8.1, "HSE06, relaxed": 8.3}, "range_in_decades": 0.5, "H's_rate_over_D's": 1.0}}, "notes": ["Its rates, and H's over D's (in r²SCAN), count the other saddle given too, while the barrier and the prefactor beside them are those of r²SCAN's highest alone. A height over it is from single points at both saddles, as the search left them, with spin tested only at a narrow gap. Relaxed HSE06 takes HSE06's."]}, {"hop": "the proton moves to another O", "saddles_on_the_way": 1, "H_moves_Å": [1.9], "film's_change": {"furthest_move": "O by 0.44 Å", "bonds_broken": "1 Zn–O"}, "saddle": {"its_unstable_mode_moves_most": "H", "hydrogen": [{"nearest_O_Å": 1.221, "next_O_Å": 1.25, "between_those_O_Å": 2.39, "nearest_O's_metals": "Zn at 1.99 Å (4 O), Zn at 2.04 Å (4 O), In at 2.11 Å (6 O)", "Bader_charge_e": 0.6}], "atoms_within_3.5_Å_of_the_moving_H_xyz": "H 0.00 0.00 0.00; O 0.78 0.39 -0.85; O -0.28 -0.72 0.98; In 1.95 -0.65 0.57; Zn -0.56 0.05 -2.28; Ga -0.79 0.34 2.43; Zn -1.35 -2.49 0.82; O -2.38 0.39 -1.71; O -0.66 2.15 2.05; Zn 1.79 1.93 -1.71; O 2.12 1.28 1.98; O -2.14 -2.42 -1.02", "imaginary_wavenumber_cm⁻¹": 1086}, "end": {"hydrogen_is": "a hydroxyl", "hydrogen": [{"nearest_O_Å": 0.974, "next_O_Å": 2.2, "between_those_O_Å": 2.81, "nearest_O's_metals": "Ga at 1.94 Å (4 O), Zn at 2.12 Å (4 O), In at 2.37 Å (6 O)", "Bader_charge_e": 0.59}]}, "end_over_the_start_eV": {"r²SCAN": 0.28, "HSE06": 0.28, "DD-PBE0": 0.27, "HISS": 0.21, "HSE06, relaxed": 0.28}, "barrier_eV": {"r²SCAN": 0.66, "HSE06": 0.68, "DD-PBE0": 0.69, "HISS": 0.73, "HSE06, relaxed": 0.68}, "barrier's_range_across_methods": {"eV": 0.07, "percent_of_their_mean": 10}, "zero-point_change_eV": -0.13, "rates": {"100 °C": {"prefactor_THz": 1200.0, "log10_of_the_rate_per_second": {"r²SCAN": 6.2, "HSE06": 5.9, "DD-PBE0": 5.8, "HISS": 5.3, "HSE06, relaxed": 5.9}, "range_in_decades": 0.9, "H's_rate_over_D's": 5.7}, "250 °C": {"prefactor_THz": 300.0, "log10_of_the_rate_per_second": {"r²SCAN": 8.1, "HSE06": 7.9, "DD-PBE0": 7.8, "HISS": 7.5, "HSE06, relaxed": 8.0}, "range_in_decades": 0.7, "H's_rate_over_D's": 3.3}, "400 °C": {"prefactor_THz": 150.0, "log10_of_the_rate_per_second": {"r²SCAN": 9.3, "HSE06": 9.1, "DD-PBE0": 9.0, "HISS": 8.7, "HSE06, relaxed": 9.1}, "range_in_decades": 0.5, "H's_rate_over_D's": 2.5}}}, {"hop": "the proton moves to another O", "saddles_on_the_way": 2, "H_moves_Å": [1.96], "film's_change": {"furthest_move": "O by 0.75 Å", "move_over_0.5_Å": "1 O and 2 Zn", "bonds_broken": "2 Zn–O", "bonds_made": "1 Zn–O"}, "saddle": {"its_unstable_mode_moves_most": "H", "hydrogen": [{"nearest_O_Å": 1.09, "next_O_Å": 1.39, "between_those_O_Å": 2.44, "nearest_O's_metals": "Ga at 1.98 Å (4 O), Zn at 2.01 Å (3 O), In at 2.20 Å (5 O)", "Bader_charge_e": 0.62}], "atoms_within_3.5_Å_of_the_moving_H_xyz": "H 0.00 0.00 0.00; O -1.02 0.33 0.21; O 1.30 -0.44 0.22; Zn -0.09 1.59 1.48; Ga -1.49 -1.48 0.85; Ga 2.21 1.10 -0.34; O -0.93 -2.58 -0.49; O 1.28 2.46 0.57; In 1.11 -2.36 -1.12; O -0.38 -1.63 2.35; In -2.35 1.80 -0.73; O 1.91 1.50 -2.07; O 0.56 -1.44 -2.84; In 2.01 -1.73 1.85", "imaginary_wavenumber_cm⁻¹": 221}, "end": {"hydrogen_is": "a hydroxyl", "hydrogen": [{"nearest_O_Å": 1.004, "next_O_Å": 1.58, "between_those_O_Å": 2.58, "nearest_O's_metals": "Ga at 1.92 Å (4 O), In at 2.25 Å (6 O), In at 2.43 Å (6 O)", "Bader_charge_e": 0.62}]}, "end_over_the_start_eV": {"r²SCAN": 0.43, "HSE06": 0.44, "DD-PBE0": 0.45, "HISS": 0.46, "HSE06, relaxed": 0.44}, "barrier_eV": {"r²SCAN": 0.66, "HSE06": 0.71, "DD-PBE0": 0.73, "HISS": 0.78, "HSE06, relaxed": 0.71}, "barrier's_range_across_methods": {"eV": 0.11, "percent_of_their_mean": 16}, "zero-point_change_eV": -0.09, "rates": {"100 °C": {"prefactor_THz": 150.0, "log10_of_the_rate_per_second": {"r²SCAN": 5.2, "HSE06": 4.6, "DD-PBE0": 4.3, "HISS": 3.7, "HSE06, relaxed": 4.6}, "range_in_decades": 1.5, "H's_rate_over_D's": 2.3}, "250 °C": {"prefactor_THz": 76.0, "log10_of_the_rate_per_second": {"r²SCAN": 7.5, "HSE06": 7.0, "DD-PBE0": 6.8, "HISS": 6.4, "HSE06, relaxed": 7.0}, "range_in_decades": 1.1, "H's_rate_over_D's": 1.9}, "400 °C": {"prefactor_THz": 51.0, "log10_of_the_rate_per_second": {"r²SCAN": 8.8, "HSE06": 8.4, "DD-PBE0": 8.2, "HISS": 7.9, "HSE06, relaxed": 8.4}, "range_in_decades": 0.9, "H's_rate_over_D's": 1.6}}}]}, {"charge": "−1", "start": {"hydrogen_is": "H on metal", "hydrogen": [{"nearest_O_Å": 2.65, "its_metals": "Zn at 1.71 Å (3 O), In at 1.91 Å (5 O)", "Bader_charge_e": -0.46}]}, "search": "22 relaxations at neighbouring places, 13 NEBs and 19 saddles", "ionising": "It can give electrons to the conduction band, as it becomes a hydroxyl. In r²SCAN the lowest such way found has its top 1.21 eV over the start. That is only an upper bound, and has no rate, since the band lies well over its true edge at this k-point.", "hops": [{"hop": "H moves among the metals", "saddles_on_the_way": 1, "H_moves_Å": [3.83], "film's_change": {"furthest_move": "Zn by 0.87 Å", "move_over_0.5_Å": "3 Zn and 1 O", "bonds_broken": "2 Zn–O", "bonds_made": "2 Zn–O"}, "saddle": {"its_unstable_mode_moves_most": "H", "hydrogen": [{"nearest_O_Å": 2.37, "its_metals": "Ga at 1.76 Å (4 O), In at 2.34 Å (5 O)", "Bader_charge_e": -0.49}], "atoms_within_3.5_Å_of_the_moving_H_xyz": "H 0.00 0.00 0.00; Ga 0.64 -0.55 1.55; In -0.07 2.33 0.17; O 0.94 1.33 1.72; O -2.03 1.39 -0.21; Zn -2.34 -0.29 0.78; O 1.40 -1.98 0.58; O -0.83 -0.57 -2.49; O -1.18 -0.61 2.34; Ga -1.58 1.05 -1.99; Zn 1.07 -0.97 -2.71; O -0.23 2.31 -2.06; O -2.68 -1.80 -0.42; O 2.76 -0.70 -1.88; Ga -1.81 -2.07 -2.03", "imaginary_wavenumber_cm⁻¹": 160}, "end": {"hydrogen_is": "H on metal", "hydrogen": [{"nearest_O_Å": 2.367, "its_metals": "Ga at 1.66 Å (4 O), Zn at 1.82 Å (4 O)", "Bader_charge_e": -0.45}]}, "end_over_the_start_eV": {"r²SCAN": 0.89, "HSE06": 0.9, "DD-PBE0": 0.91, "HISS": 0.98, "HSE06, relaxed": 0.89}, "barrier_eV": {"r²SCAN": 1.14, "HSE06": 1.16, "DD-PBE0": 1.18, "HISS": 1.31, "HSE06, relaxed": 1.17}, "barrier's_range_across_methods": {"eV": 0.17, "percent_of_their_mean": 14}, "zero-point_change_eV": -0.07, "rates": {"100 °C": {"prefactor_THz": 120.0, "log10_of_the_rate_per_second": {"r²SCAN": -1.3, "HSE06": -1.6, "DD-PBE0": -1.9, "HISS": -3.6, "HSE06, relaxed": -1.7}, "range_in_decades": 2.3, "H's_rate_over_D's": 1.2}, "250 °C": {"prefactor_THz": 87.0, "log10_of_the_rate_per_second": {"r²SCAN": 3.0, "HSE06": 2.8, "DD-PBE0": 2.6, "HISS": 1.4, "HSE06, relaxed": 2.7}, "range_in_decades": 1.6, "H's_rate_over_D's": 1.1}, "400 °C": {"prefactor_THz": 76.0, "log10_of_the_rate_per_second": {"r²SCAN": 5.4, "HSE06": 5.2, "DD-PBE0": 5.0, "HISS": 4.1, "HSE06, relaxed": 5.1}, "range_in_decades": 1.3, "H's_rate_over_D's": 1.1}}}, {"hop": "H moves among the metals", "saddles_on_the_way": 2, "H_moves_Å": [3.84], "film's_change": {"furthest_move": "O by 1.12 Å", "move_over_0.5_Å": "3 O, 1 Ga and 1 Zn", "bonds_broken": "1 Ga–O and 1 Zn–O", "bonds_made": "1 Ga–O and 1 Zn–O"}, "saddle": {"its_unstable_mode_moves_most": "H", "hydrogen": [{"nearest_O_Å": 2.274, "its_metals": "Zn at 1.81 Å (4 O), In at 2.32 Å (5 O), In at 2.36 Å (5 O)", "Bader_charge_e": -0.46}], "atoms_within_3.5_Å_of_the_moving_H_xyz": "H 0.00 0.00 0.00; Zn 1.46 0.85 -0.63; O -0.05 2.21 -0.54; In -0.34 1.61 1.64; O -0.31 -2.33 0.13; In -1.69 1.11 -1.24; O 1.08 -0.43 -2.15; O 0.57 -0.10 2.48; Ga 0.32 -1.97 -1.57; O -2.20 1.21 0.92; In -0.32 -1.92 2.26; O 2.73 0.96 0.90; O -3.02 -0.39 -1.58", "imaginary_wavenumber_cm⁻¹": 185}, "end": {"hydrogen_is": "H on metal", "hydrogen": [{"nearest_O_Å": 2.344, "its_metals": "Ga at 1.66 Å (4 O), In at 1.87 Å (5 O)", "Bader_charge_e": -0.46}]}, "end_over_the_start_eV": {"r²SCAN": 0.3, "HSE06": 0.28, "DD-PBE0": 0.3, "HISS": 0.35, "HSE06, relaxed": 0.28}, "barrier_eV": {"r²SCAN": 1.5, "HSE06": 1.46, "DD-PBE0": 1.46, "HISS": 1.51, "HSE06, relaxed": 1.46}, "barrier's_range_across_methods": {"eV": 0.05, "percent_of_their_mean": 4}, "zero-point_change_eV": -0.04, "other_saddles_that_slow_it": [{"over_r²SCAN's_highest_eV": {"r²SCAN": -0.02, "HSE06": 0.05, "DD-PBE0": 0.06, "HISS": 0.07}, "imaginary_wavenumber_cm⁻¹": 211, "zero-point_change_eV": -0.02, "prefactor_THz": {"100 °C": 20.0, "250 °C": 19.0, "400 °C": 19.0}}], "rates": {"100 °C": {"prefactor_THz": 39.0, "log10_of_the_rate_per_second": {"HSE06": -7.1, "DD-PBE0": -7.2, "HISS": -8.1, "HSE06, relaxed": -7.1}, "range_in_decades": 1.0, "H's_rate_over_D's": 1.2}, "250 °C": {"prefactor_THz": 34.0, "log10_of_the_rate_per_second": {"HSE06": -1.3, "DD-PBE0": -1.4, "HISS": -2.0, "HSE06, relaxed": -1.3}, "range_in_decades": 0.7, "H's_rate_over_D's": 1.2}, "400 °C": {"prefactor_THz": 31.0, "log10_of_the_rate_per_second": {"HSE06": 1.9, "DD-PBE0": 1.8, "HISS": 1.3, "HSE06, relaxed": 1.9}, "range_in_decades": 0.5, "H's_rate_over_D's": 1.2}}, "notes": ["Its rates, and H's over D's (in r²SCAN), count the other saddle given too, while the barrier and the prefactor beside them are those of r²SCAN's highest alone. A height over it is from single points at both saddles, as the search left them, with spin tested only at a narrow gap. Relaxed HSE06 takes HSE06's.", "It has no rate in r²SCAN, where at another of its saddles the highest filled level lies over the conduction edge or within 0.3 eV of it."]}]}], "note_on_the_runs": "A run of rough relaxations has up to four, with the time of all and the steps of the longest.", "run_times": ["rough r²SCAN relaxations of a search, in our DFT code, 10 runs (163 atoms): 136 to 438 s each on 8 vCPUs (AMD EPYC).", "rough r²SCAN bands, with their saddles and descents, in our DFT code, 42 runs (163 atoms): 173 to 2,135 s each on 8 vCPUs (AMD EPYC).", "r²SCAN saddle search and single point, in our DFT code, 6 runs (163 atoms): 263 to 371 s each on 8 vCPUs (AMD EPYC).", "single points in HSE06, DD-PBE0, HISS, with the search for lower states, in our DFT code, 10 runs (163 atoms): 41 to 80 s each on one H200.", "HSE06 saddle search and single point, in our DFT code, 5 runs (163 atoms): 24 to 33 s each on one H200.", "r²SCAN relaxation and single point, in our DFT code, 5 runs (163 atoms): 209 to 248 s each on 8 vCPUs (AMD EPYC, Intel Xeon).", "HSE06 relaxation and single point, in our DFT code, 5 runs (163 atoms): 20 to 33 s each on one H200.", "the whole cell's rough r²SCAN force constants, by finite differences, in our DFT code, 7 runs (163 atoms): 156 to 210 s each on one H200.", "the whole cell's rough r²SCAN force constants, by finite differences, in our DFT code, 2 runs (163 atoms): 191 to 199 s each on one H100.", "single points in r²SCAN, HSE06, DD-PBE0, HISS, with the search for lower states, in our DFT code, 5 runs (163 atoms): 41 to 116 s each on one H100."]}